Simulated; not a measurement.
{"formula": "CsCd5Cl11", "space_group": "C2/m", "property": "spin–orbit splittings at the band edges", "method": {"name": "r²SCAN with spin–orbit coupling", "program": "dft", "known_error": "In our tests on 11 semiconductors with no atom heavier than tellurium, r²SCAN's split-off energies were typically 5% under the measured ones (in Carrier and Wei, arXiv:cond-mat/0403409), while its gaps are usually too narrow, and its spin splittings have had only one test against measurement (Sakano et al., arXiv:1205.3005)."}, "notes": ["The bands, and so the gap, were made self-consistent with spin–orbit coupling, with no atom moved.", "The crystal has an inversion, which with time reversal keeps every level twofold, so no band's spins are split.", "Coordinates of k are in the reciprocal axes of the conventional cell.", "The remaining notes are on the crystal's structure and ground state.", "The gap of a halide in r²SCAN+rVV10 is typically 25 to 35% too narrow, by our tests."], "values": {"r²SCAN_gap_without_the_coupling_eV": 3.68, "r²SCAN_gap_with_the_coupling_eV": 3.67, "valence_top_at": "zone-boundary point k = (0, 1, 0.5)", "conduction_bottom_at": "Γ", "valence_spin_splitting_meV": 0, "valence_spin_splitting_coefficient_α_eV_Å": 0, "conduction_spin_splitting_meV": 0, "conduction_spin_splitting_coefficient_α_eV_Å": 0}, "structure": {"cell": {"a": 9.768, "b": 13.902, "c": 7.482, "beta": 113.28}, "sites": [["Cs", "2a", 0, 0, 0], ["Cd", "2b", 0, 0.5, 0], ["Cd", "8j", 0.2156, 0.1482, 0.6414], ["Cl", "2c", 0, 0, 0.5], ["Cl", "4i", 0.3752, 0, 0.6109], ["Cl", "8j", 0.0766, 0.2164, 0.3144], ["Cl", "8j", 0.1972, 0.372, 0.0043]], "relaxed_in": "r²SCAN+rVV10", "starting_structure": "a calculated one from the Alexandria database"}, "ground_state": {"method": "r²SCAN+rVV10", "program": "dft", "energy_above_hull_meV_per_atom": 66, "magnetic_order": "none"}, "notes_on_the_results": {"notes": ["Without the coupling, neither edge is a threefold level that lies clear of the other bands, so no split-off energy is given."]}, "run_times": {"this_property": ["r²SCAN single point (17 atoms, 3×3×3 k-mesh): 15 s on 4 vCPUs (Intel Xeon).", "r²SCAN single point (17 atoms, 80 k-points): 10 s on 16 vCPUs (Intel Xeon).", "r²SCAN single point with band energies, 2 runs (17 atoms, 3×3×3 k-mesh): 9 s (bands at 21 k-points) and 19 s (bands at 70 k-points) on 16 vCPUs (Intel Xeon).", "r²SCAN+SOC single point with band energies (17 atoms, 3×3×3 k-mesh, with a search for the band edges over many further k-points): 26 s on 16 vCPUs (Intel Xeon).", "Together these used 18 vCPU-minutes."]}}